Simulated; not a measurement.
{"formula": "CrO3", "space_group": "Ama2", "property": "point defect", "of": {"defect": "Cr vacancy"}, "method": {"name": "HSE06 supercell at one k-point, with the atoms held where r²SCAN+rVV10 left them after a search in PBEsol, and corrected for its size", "program": "VASP 6.6.1, with our DFT code for the band gap and the permittivities, and pydefect 0.10.1 for the correction"}, "notes": ["Charges from +2 to −6 were calculated, in a supercell of 64 atoms whose images lie 10.0 Å apart. There, at one mean-value k-point, away from Γ, VASP relaxed 66 defect structures with PBEsol, and then, with r²SCAN+rVV10, the best at each charge that the defect held. A relaxation stops, often at its first step in the second functional, once it is predicted to gain under 4 meV more in the first or 8 meV in the second, and that gain is counted. One that runs out of steps may have up to 50 meV left. The size correction (after Kumagai and Oba) uses a static permittivity of 3.9 to 11.0 by axis.", "Each charge's spin was chosen at a k-point that splits degenerate levels, and in PBEsol unless another came close there, so a higher one may be the true one. Only the nearest neighbours are listed, so longer bonds may be left out.", "In such a compound of Cr, HSE06's gap may be too wide as well as too narrow, and the levels' depths err with it.", "The remaining notes are on the crystal's structure and ground state.", "The gap in r²SCAN+rVV10 is typically 20 to 30% too narrow, by our tests."], "caution": "Some of these results are doubtful; see the notes after them.", "values": {"host_band_gap_eV": 3.41, "stable_charges": [1, 0, -1, -2], "transition_levels": [{"charges": "+1/0", "above_valence_band_eV": 1.09, "below_conduction_band_eV": 2.33}, {"charges": "0/-1", "above_valence_band_eV": 2.52, "below_conduction_band_eV": 0.89}, {"charges": "-1/-2", "above_valence_band_eV": null, "below_conduction_band_eV": null}]}, "structure": {"cell": {"a": 5.684, "b": 8.253, "c": 4.683}, "sites": [["Cr", "4b", 0.25, 0.1033, 0], ["O", "4a", 0, 0, 0.1158], ["O", "4b", 0.25, 0.1192, 0.6679], ["O", "4b", 0.25, 0.2778, 0.1313]], "relaxed_in": "r²SCAN+rVV10", "starting_structure": "a calculated one from the Materials Project"}, "ground_state": {"method": "r²SCAN+rVV10", "program": "our DFT code", "energy_above_hull_meV_per_atom": 43, "magnetic_order": "none"}, "notes_on_the_results": {"notes": ["VASP then ran HSE06 on four of the defect's structures and on the perfect cell, with the atoms held. Those are the states that were stable in r²SCAN or might become so, and the hybrid hasn't tested any other charge. The valence-band top is the perfect cell's highest level, moved by r²SCAN's step from its k-point to the true top, and the gap of 3.4 eV is HSE06's by our DFT code.", "A hybrid can put a charge's structures and spins in another order than r²SCAN+rVV10 does, and tends to favour bonds between anions. So any other one that r²SCAN+rVV10 had relaxed was to be repeated too, if by r²SCAN+rVV10's differences of energy it would come within 0.2 eV of being stable in HSE06, within 0.5 eV at a charge that HSE06 hadn't yet run, or within 0.8 eV where it has more such bonds than r²SCAN+rVV10's choice. That added one run, at a charge of +1, but that changes none of the stable states.", "As the Fermi level rises through the gap, the defect's charge goes from +1 to 0, then −1, then −2. (+1/0) lies 1.09 eV above the valence-band top and 2.33 eV below the conduction-band bottom. (0/−1) lies 2.52 eV above the valence-band top and 0.89 eV below the conduction-band bottom.", "At a charge of −2, with two unpaired electrons and 97% of the atoms' spin on two O, its 4 nearest O (at first 1.56 to 1.74 Å away) move by up to 0.4 Å outwards and 0.8 Å inwards, and two O have formed a bond of 1.23 Å. At a charge of −1, with one unpaired electron and 89% of the atoms' spin on two O, one O atom nearby moves 1.3 Å, and then has 1 O at 1.23 Å, while 3 other O atoms move 0.7 to 1.0 Å towards the site. At a charge of 0, one O atom nearby moves 1.6 Å, into the empty site, and then has 2 O at 1.34 to 1.48 Å, while 2 other O atoms move 0.9 to 1.4 Å, and 4 atoms have between them formed 3 O–O bonds of 1.34 to 1.49 Å. At a charge of +1, with one unpaired electron and 88% of the atoms' spin on three O, one O atom nearby moves 1.8 Å, into the empty site, and then has 2 O at 1.32 to 1.56 Å, while 2 other O atoms move 0.9 to 1.5 Å, and 4 atoms have between them formed 3 O–O bonds of 1.31 to 1.56 Å.", "At a charge of −2, HSE06 leaves a force of 1.5 eV/Å, net of any in the perfect cell, on an atom, so that state might gain up to some tenths of an eV by relaxing.", "At a charge of +2, 0, −2 and −4 at least one starting structure didn't settle, or rearranged the whole cell, and is left out. At a charge of −4 or above, the vacancy's holes can bond the anions around it in many ways. So further starting structures brought those anions together, or moved one towards the empty site. The most promising new structures, if any, were also relaxed in r²SCAN+rVV10, and count where it finds them clearly lower. A still lower one isn't ruled out.", "At one or more charges, the potentials at the distant atoms, on which the correction for the supercell's size is aligned, disagree among themselves. So that correction is unusually uncertain there, and the values that it's likeliest to spoil aren't given."], "on_the_method": {"known_error": "This sort of defect wasn't checked systematically, but donors' levels deeper than 0.1 eV were 0.3 eV from measured ones on average, and anion vacancies' 0.5 eV."}}, "run_times": {"this_property": ["Our DFT code, r²SCAN single point, 2 runs (8 atoms): 6 s (90 k-points) and 12 s (384 k-points) on 4 vCPUs (AMD EPYC).", "Our DFT code, r²SCAN single point with band energies, 3 runs (8 atoms, 90 k-points): from 8 s (bands at 34 k-points) to 14 s (bands at 103 k-points) on 4 vCPUs (AMD EPYC), summing to 33 s.", "Our DFT code, HSE06 single point with band energies (8 atoms, 90 k-points, bands at 2 k-points): 33 s on 16 vCPUs (AMD EPYC).", "Our DFT code, r²SCAN single point with band energies (8 atoms, 180 k-points, bands at 4 k-points): 7 s on 4 vCPUs (AMD EPYC).", "Our DFT code, r²SCAN DFPT Γ-point phonons, permittivity and Born charges with their ground state (8 atoms, 144 k-points, further k-points of its own for the field's response): 13 s on 16 vCPUs (AMD EPYC).", "pydefect, finite-size charge corrections, 67 runs: 2 to 4 s each on 4 vCPUs, summing to 2.7 min.", "Its runs, timed or not, include those on the perfect crystal, and the semilocal search for the defect's structures."]}}